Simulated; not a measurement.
{"formula": "Ca5Sb2As", "space_group": "Pnma", "property": "electric field gradients and quadrupole couplings", "method": {"name": "r²SCAN+rVV10", "program": "dft", "known_error": "In our tests on 74 crystals, none a known magnet or with a U, 83 quadrupole couplings lay typically 10% from the measured ones, but small ones can be far off, and in four salts with nearly degenerate d orbitals Fe's Mössbauer splittings were mostly 1.6 to 3 times too large."}, "notes": ["The gradients are for atoms at rest. Vzz is the tensor's principal value of largest size. A coupling is the size of eQVzz/h, for the isotope's tabulated quadrupole moment Q (Stone, IAEA, INDC(NDS)-0833, 2021). A site's number counts its element's sites in the structure's order.", "Spin–orbit coupling is left out, which can move the gradients at and beside Sb. In our tests it moved some heavy elements' by next to nothing, and Bi's in Bi₂Se₃ by over half.", "The gradients are those of the magnetic state, whose order, uneven filling of the orbitals or slight distortion can give a site a gradient or an asymmetry that the structure's symmetry forbids. Where it makes a site's atoms differ, the largest is given. An NQR line leaves out the hyperfine field of that order, which would split it.", "The remaining notes are on the crystal's structure and ground state.", "r²SCAN+rVV10 can choose the wrong magnetic order, or give one to a crystal that really has none."], "caution": "Some of these results are doubtful; see the notes after them.", "values": {"sites": {"Ca1": {"Vzz_1e21_V_per_m2": 0.88, "asymmetry": 0.25, "isotope": "43Ca", "quadrupole_coupling_size_MHz": 0.869, "highest_NQR_line_MHz": 0.185}, "Ca2": {"Vzz_1e21_V_per_m2": 1.25, "asymmetry": 0.23, "isotope": "43Ca", "quadrupole_coupling_size_MHz": 1.23, "highest_NQR_line_MHz": 0.263}, "Ca3": {"Vzz_1e21_V_per_m2": -0.9, "asymmetry": 0.16, "isotope": "43Ca", "quadrupole_coupling_size_MHz": 0.893, "highest_NQR_line_MHz": 0.191}, "Ca4": {"Vzz_1e21_V_per_m2": -1.66, "asymmetry": 0.94, "isotope": "43Ca", "quadrupole_coupling_size_MHz": 1.64, "highest_NQR_line_MHz": 0.318}, "Sb": {"Vzz_1e21_V_per_m2": 3.47, "asymmetry": 0.67, "isotope": "121Sb", "quadrupole_coupling_size_MHz": 45.6, "highest_NQR_line_MHz": 12.7}, "As": {"Vzz_1e21_V_per_m2": 5.72, "asymmetry": 0.02, "Vzz_axis": "at 67° to its shortest bond (to Ca)", "isotope": "75As", "quadrupole_coupling_size_MHz": 43.0, "highest_NQR_line_MHz": 21.5}}}, "structure": {"cell": {"a": 12.34, "b": 9.287, "c": 8.107}, "sites": [["Ca", "4c", 0.0034, 0.25, 0.0426], ["Ca", "4c", 0.2176, 0.25, 0.3316], ["Ca", "4c", 0.2945, 0.25, 0.8605], ["Ca", "8d", 0.0721, 0.0389, 0.6872], ["Sb", "8d", 0.1712, 0.5118, 0.0678], ["As", "4c", 0.4846, 0.25, 0.0748]], "relaxed_in": "r²SCAN+rVV10", "starting_structure": "a guess, made by putting other elements into another crystal's structure, and relaxing or resizing it with learned potentials"}, "ground_state": {"method": "r²SCAN+rVV10", "program": "dft", "energy_above_hull_meV_per_atom": 0, "magnetic_order": "ferromagnetic", "kind_of_order_is_decided_in_this_method": false}, "notes_on_the_results": {"notes": ["Among the atoms of As, Vzz lies along 2 different directions.", "By Löwdin's projections, As's p orbital along the axis of Vzz holds 1.41 electrons, and the two across it 1.46 each on average. These counts move charge from anions to cations, so they compare only between sites with like neighbours, and to about 0.03 electron. In our tests an imbalance of under 0.2 electron followed the gradient poorly.", "Where the asymmetry is near 1, Vzz's sign and axis say little.", "The remaining notes are on the crystal's structure and ground state.", "The magnetic order is undecided, since a rougher run with opposed spins, which are slight within the atomic spheres, ended near or below parallel spins and wasn't followed up.", "Where a spin is spread over several atoms, as here, the gap in r²SCAN+rVV10 was typically about half of HSE06's in our tests."]}, "run_times": {"this_property": ["r²SCAN+rVV10 single point with electric field gradients (32 atoms, 54 k-points, spin-polarised): 69 s on 16 vCPUs (AMD EPYC).", "r²SCAN+rVV10 single point (32 atoms, 54 k-points, spin-polarised): 2.6 min on 16 vCPUs (Intel Xeon).", "Together these used 61 vCPU-minutes."]}}